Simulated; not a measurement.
{"property": "segregation of a dopant, solute or vacancy to a planar fault", "host": "Ag", "host_structure": "fcc", "fault": "coherent twin boundary on (1 1 1)", "guest": "Re on a site of Ag", "series": ["Guests on sites of Ag at the coherent twin boundary on (1 1 1) in fcc Ag"], "definition": "A segregation energy is that of the cell with the guest at a site, less that with it at the reference, 7.1 Å from the fault's middle. A negative one means that the fault binds the guest.", "method": "r²SCAN in our DFT code, with plane waves and PAW, in a fixed periodic cell of 168 sites, in which the faults lie 17 Å apart and the guest 10.1 Å from its images. The learned potential PET-MAD, which knows no charge, relaxed 12 starts, with the guest or its neighbours pushed off each site. r²SCAN relaxed every atom, from each ideal site, keeping each start's symmetry. The plane waves faded out smoothly about a cutoff of 420 eV, with Gaussian smearing of 0.2 eV, and energies are taken to zero width. It was relaxed on 4×4×1 k-points, and its energy is on 6×6×2. Our DFT code's search for lower electronic states ran on each final structure, on the coarser mesh, and included magnetic ones. PBEsol and RPBE repeated the main sites as single points on r²SCAN's structures, at 330 and 330 eV. The structures were scaled by 0.988 for PBEsol and 1.026 for RPBE, which brings the pure host to that functional's own volume. There is no spin–orbit coupling, and no vibration or temperature. Neighbours are listed out to 3.54 Å, or to 1.22 times the nearest one's distance if that is more.", "known_errors": "No segregation energy has been checked directly. The changes that they imply in an intrinsic fault's energy missed their check against four measured alloys of Cu and Ag, with 5 to 10% of solute: all fell, as measured, but the median error was 75% (8 mJ/m²), and the three of Cu fell too far. Wider or longer cells, or denser k-meshes, moved the energies of ten substitutional solutes in nonmagnetic elemental metals by 0.005 eV (5%) on average, and at most by 0.02. Larger cells weren't tried in compounds. A search with three times the starts and no symmetry changed one of 13 cases drawn at random, none of them an interstitial, by over 0.01 eV. That was Ni in TiN, by 0.06, which can leave its site in several directions. A metal's expansion is an estimate, corrected by the finer mesh's stress and a guessed stiffness, and can differ by 0.05 Å from its relaxed structure's.", "doubts": ["Some of these results are doubtful; see the notes after them."], "segregation_energy_on_the_site_nearest_the_fault's_middle_eV": {"r2SCAN": 0.063, "PBEsol": 0.084, "RPBE": 0.047}, "agreement": "The methods agree on the sign. They span 0.037, or 57% of their mean size.", "lowest_site_near_the_fault": {"height_ang": -2.37, "segregation_energy_eV": {"r2SCAN": 0.012, "PBEsol": 0.035, "RPBE": 0.012}}, "sites": [{"height_ang": 0.0, "segregation_energy_eV": {"r2SCAN": 0.063, "PBEsol": 0.084, "RPBE": 0.047}, "r2SCAN": {"without_the_guest": {"stacking": "hexagonal", "neighbours_ang": "12 Ag at 2.905", "bader_charge_e": 0.0}, "neighbours_ang": "6 Ag at 2.879, 6 Ag at 2.886", "move_off_the_site_ang": 0.0, "bader_charge_e": 0.2, "moment_muB": 2.28, "segregation_on_the_coarser_mesh_eV": 0.051}}, {"height_ang": -2.37, "segregation_energy_eV": {"r2SCAN": 0.012, "PBEsol": 0.035, "RPBE": 0.012}, "r2SCAN": {"without_the_guest": {"stacking": "cubic", "neighbours_ang": "12 Ag at 2.904", "bader_charge_e": 0.0}, "neighbours_ang": "9 Ag at 2.878, 3 Ag at 2.882", "move_off_the_site_ang": 0.0, "bader_charge_e": 0.2, "moment_muB": 2.19, "segregation_on_the_coarser_mesh_eV": 0.01}}, {"height_ang": -4.75, "segregation_energy_eV": {"r2SCAN": 0.002}, "r2SCAN": {"without_the_guest": {"stacking": "cubic", "neighbours_ang": "12 Ag at 2.903", "bader_charge_e": 0.0}, "neighbours_ang": "12 Ag at 2.878", "move_off_the_site_ang": 0.0, "bader_charge_e": 0.19, "moment_muB": 2.16, "segregation_on_the_coarser_mesh_eV": 0.004}}, {"height_ang": -7.12, "role": "the reference", "stands_at_eV": 0.0, "r2SCAN": {"without_the_guest": {"stacking": "cubic", "neighbours_ang": "12 Ag at 2.903", "bader_charge_e": 0.0}, "neighbours_ang": "12 Ag at 2.878", "move_off_the_site_ang": 0.0, "bader_charge_e": 0.19, "moment_muB": 2.15}}], "change_in_the_fault's_energy_for_each_percent_of_those_sites_mJ_per_m2": {"about": "It's an estimate for dilute guests spread at random, with no segregation. One part sums the energies on the 3 atomic planes of Ag nearest the fault, and is uncertain by about 0.3, from the reference alone. The other is from the clean fault's energies in our DFT code under biaxial strains of ±2%, as each per cent changes the lattice by −0.038%, taken as alike along all axes.", "r2SCAN": 1.9, "its_parts": {"from_the_sites": 1.9, "from_the_lattice": 0.0}}, "relaxation_volume_at_the_reference_from_the_cell's_pressure_r2SCAN_ang3": -2.0, "clean_fault_r2SCAN": {"energy_mJ_per_m2": 9.2, "expansion_along_the_normal_ang": 0.01, "volume_for_each_site_ang3": 17.31}, "perfect_crystal_r2SCAN": {"space_group": "Fm-3m (225)", "unstrained_cell_to_which_the_indices_refer": {"a_ang": 4.105, "b_ang": 4.105, "c_ang": 4.105, "alpha": 90.0, "beta": 90.0, "gamma": 90.0}, "bulk_modulus_at_fixed_shape_and_sites_GPa": 103}, "structures_r2SCAN": {"about": "The atoms are those nearest the guest, in Å from it, with z along the fault's normal.", "cell_ang": [[8.708, -5.028, 0.0], [0.0, 10.055, 0.0], [0.0, 0.0, 33.204]], "at_a_height_of_0.0_ang": ["Re 0.000 0.000 0.000", "Ag 1.439 2.493 0.000", "Ag 2.879 0.000 0.000", "Ag -1.439 -2.493 0.000", "Ag 1.439 -2.493 0.000", "Ag -2.879 0.000 0.000", "Ag -1.439 2.493 0.000", "Ag 1.439 0.831 -2.360", "Ag 1.439 0.831 2.360", "Ag 0.000 -1.661 -2.360", "Ag 0.000 -1.661 2.360", "Ag -1.439 0.831 -2.360", "Ag -1.439 0.831 2.360", "Ag -2.911 -1.680 -2.377", "Ag -2.911 -1.680 2.377", "Ag 2.911 -1.680 -2.377", "Ag 2.911 -1.680 2.377", "Ag 0.000 3.361 -2.377", "Ag 0.000 3.361 2.377", "Ag -4.351 -2.512 0.000", "Ag 0.000 5.024 0.000", "Ag 4.351 -2.512 0.000", "Ag 2.900 3.351 -2.371", "Ag 2.900 3.351 2.371", "Ag 4.352 0.836 -2.371", "Ag 4.352 0.836 2.371", "Ag -1.452 -4.187 -2.371", "Ag -1.452 -4.187 2.371", "Ag 1.452 -4.187 -2.371", "Ag 1.452 -4.187 2.371"], "at_the_reference": ["Re 0.000 0.000 0.000", "Ag 1.440 0.831 -2.348", "Ag -1.440 -0.831 2.349", "Ag 1.440 -0.831 2.349", "Ag 0.000 -1.662 -2.348", "Ag 0.000 1.662 2.349", "Ag -1.440 0.831 -2.348", "Ag 1.440 2.494 0.000", "Ag 2.880 0.000 0.000", "Ag -1.440 -2.494 0.000", "Ag 1.440 -2.494 0.000", "Ag -2.880 0.000 0.000", "Ag -1.440 2.494 0.000", "Ag 2.915 1.683 2.375", "Ag -2.915 -1.683 -2.374", "Ag 0.000 -3.365 2.375", "Ag 2.915 -1.683 -2.374", "Ag -2.915 1.683 2.375", "Ag 0.000 3.365 -2.374", "Ag 1.452 0.838 4.732", "Ag -1.452 -0.838 -4.732", "Ag 0.000 -1.677 4.732", "Ag 1.452 -0.838 -4.732", "Ag -1.452 0.838 4.732", "Ag 0.000 1.677 -4.732", "Ag 2.898 3.352 -2.366", "Ag 4.351 0.834 -2.366", "Ag -1.454 -4.185 -2.366", "Ag 1.454 -4.185 -2.366", "Ag -4.351 0.834 -2.366"]}, "notes_on_the_results": {"doubts": ["r²SCAN in VASP gave no result, as its run crashed, or ran out of time or memory.", "In PBEsol the largest moments at the main sites are 0, 0 and 0 μB, unlike r²SCAN's, so its energies are of another magnetic state."]}, "run_times": ["r²SCAN relaxation of the perfect crystal, in our DFT code (1 atoms): 11 s on 8 vCPUs (AMD EPYC).", "r²SCAN relaxation of a fault, with single points of it and of the perfect crystal, in our DFT code (14 atoms): 282 s on 16 vCPUs (AMD EPYC).", "a search of a guest's sites and forms on the learned potential PET-MAD (168 atoms): 56 s on 16 vCPUs (AMD EPYC).", "r²SCAN runs of the wide cell without a guest, in our DFT code, 2 runs (168 atoms): 121 to 309 s each on 16 vCPUs (AMD EPYC, Intel Xeon).", "r²SCAN relaxation and single point of a guest at one site, in our DFT code, 4 runs (168 atoms): 5,294 to 7,749 s each on 16 vCPUs (Intel Xeon, Intel Xeon 6975P-C).", "PBEsol search for the perfect crystal's volume, in our DFT code (1 atoms): 5 s on 8 vCPUs (AMD EPYC).", "PBEsol single points on r²SCAN's structures, in our DFT code, 3 runs (168 atoms): 1,138 to 2,201 s each on 16 vCPUs (Intel Xeon 6975P-C).", "RPBE search for the perfect crystal's volume, in our DFT code (1 atoms): 6 s on 8 vCPUs (AMD EPYC).", "RPBE single points on r²SCAN's structures, in our DFT code, 3 runs (168 atoms): 985 to 1,141 s each on 16 vCPUs (AMD EPYC 9755, Intel Xeon 6975P-C)."]}